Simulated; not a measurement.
{"formula": "KTaP2O6(P2O7)", "space_group": "P2_12_12_1", "property": "point defect", "of": {"defect": "Ba on K's site"}, "method": {"name": "r²SCAN supercell at one k-point, searched from several starting structures in PBEsol, relaxed in VASP, given its energies by single points in our DFT code, corrected for its size, and set against HSE06's band edges", "program": "VASP 6.6.1 for the supercells' structures, with our DFT code for their energies, our DFT code for the band edges and the permittivity, and pydefect 0.10.1 for the correction", "known_error": "Twenty donors' levels were 0.15 eV from measured ones on average, but the seven deeper than 0.1 eV were 0.4 off and the worst 1.4; formation energies were 0.5 eV off for Schottky and Frenkel pairs, nearly all in halides, and a like calculation of neutral oxygen vacancies was 0.8 eV off. All those tests but the oxygen vacancies' had VASP's energies for the supercells, and not our DFT code's. The cells weren't relaxed again in our DFT code, which would usually change the energies only slightly. A capture's relaxation and emission peak are more sensitive to that."}, "notes": ["Charges from +1 to −1 were calculated, in a supercell of 152 atoms whose images lie 11.0 Å apart. There, at one mean-value k-point, away from Γ, VASP relaxed ten defect structures with PBEsol, and then, with r²SCAN, the best at each charge that the defect held. A relaxation stops, often at its first step in the second functional, once it is predicted to gain under 4 meV more in the first or 8 meV in the second, and that gain is counted. One that runs out of steps may have up to 50 meV left. The size correction (after Kumagai and Oba) uses a static permittivity of 6.5 to 8.0 by axis.", "Only the nearest neighbours are listed, so longer bonds may be left out. In such a compound of Ta, HSE06's gap may be too wide as well as too narrow, and the levels' depths err with it. The edges' error also passes into the formation energies of charged states, and of those with a shallow or localised carrier.", "The remaining notes are on the crystal's structure and ground state.", "In a wide-gap oxide of Ti, V, Nb, Ta, Mo or W, the gap in r²SCAN is typically 0 to 15% below the measured edge of absorption, by our tests.", "With spin–orbit coupling a gap in r²SCAN is usually too narrow, so it needn't be nearer the real one than the gap without."], "caution": "Some of these results are doubtful; see the notes after them.", "values": {"host_band_gap_eV": 5.43, "stable_charges": [1, 0], "further_charges_may_be_stable": true, "transition_levels": [{"charges": "+1/0", "above_valence_band_eV": 4.1, "below_conduction_band_eV": 1.33, "kind": "electron localised at the defect"}], "formation_energy_with_fermi_level_at_valence_band_top_eV": {"+1": -4.07, "0": 0.03}, "formation_energy_with_fermi_level_in_mid_gap_eV": -1.36, "growth_for_these_energies": {"favours_the_defect": "most", "chemical_potentials_from_elements_at_0_K_eV": {"Ba": -6.57, "K": -3.65}, "in_equilibrium_with": ["elemental P", "solid TaO(PO₄) from the Materials Project", "solid BaP₂O₆ from the Materials Project", "solid Ba₂P₆O₁₇ from the Materials Project"]}, "unpaired_electrons": {"+1": 0, "0": 1}, "capture_of_a_carrier": {"charge_before": 0, "captures": "hole", "zero_phonon_line_eV": 4.1, "relaxation_energy_eV": 0.99, "mean_phonon_energy_meV": 110, "huang_rhys_factor": null, "classical_barrier_to_nonradiative_capture_eV": 2.44, "emission_peak_if_radiative_eV": 3.11, "emission_width_at_300_K_eV": 0.79}}, "structure": {"cell": {"a": 7.072, "b": 8.453, "c": 17.972}, "sites": [["K", "4a", 0.2402, 0.2006, 0.024], ["Ta", "4a", 0.2273, 0.7812, 0.7906], ["P", "4a", 0.0587, 0.7868, 0.073], ["P", "4a", 0.0803, 0.3921, 0.5729], ["P", "4a", 0.0992, 0.8418, 0.3207], ["P", "4a", 0.0984, 0.4005, 0.8344], ["O", "4a", 0.0083, 0.2688, 0.5119], ["O", "4a", 0.0052, 0.8328, 0.8542], ["O", "4a", 0.042, 0.557, 0.5543], ["O", "4a", 0.0523, 0.8414, 0.4], ["O", "4a", 0.0683, 0.3005, 0.2317], ["O", "4a", 0.0833, 0.8321, 0.7022], ["O", "4a", 0.0989, 0.399, 0.9158], ["O", "4a", 0.1168, 0.2394, 0.3828], ["O", "4a", 0.1346, 0.563, 0.7976], ["O", "4a", 0.15, 0.9361, 0.0919], ["O", "4a", 0.185, 0.9974, 0.2905], ["O", "4a", 0.1978, 0.6384, 0.0787], ["O", "4a", 0.2436, 0.7075, 0.2961]], "relaxed_in": "r²SCAN", "starting_structure": "a calculated one from the Materials Project"}, "ground_state": {"method": "r²SCAN", "program": "our DFT code", "energy_above_hull_meV_per_atom": 0, "magnetic_order": "none"}, "notes_on_the_results": {"notes": ["Aligned by the mean electrostatic potential, HSE06's valence-band top lies 0.82 eV below r²SCAN's, and its conduction-band bottom 0.31 eV above r²SCAN's, whose gap is 4.29 eV with the supercell's settings. These values leave out spin–orbit coupling, which narrows the ground state's gap by 0.11 eV. Unless it is said below, a deep level stays put while those edges move, so its depth changes by that edge's shift.", "The formation energies and levels are from single points in our DFT code with r²SCAN, at the same k-point, on the structures that VASP relaxed: the perfect cell's and the defect's at a charge of +1, and also as the trapped electron distorts it. The elements' energies are our DFT code's too, as the chemical potentials are. The structures, the spins, the orbitals that decide which states count and the relaxation that follows a capture are VASP's. So are r²SCAN's own gap and band edges above, and the energy by which the perfect crystal traps a carrier, which therefore compares only roughly with the energies here.", "At the level (+1/0) the electron is localised on a single Ta (one with 6 O neighbours). Its energy is taken from the orbital that it fills, in the distorted cell with that orbital empty, since r²SCAN would spread it out, and moves with the conduction-band bottom from r²SCAN to HSE06. It isn't known whether the defect can turn negative, since no starting structure put a second electron into the first one's distortion.", "At a charge of +1, it has 7 O at 2.65 to 2.78 Å, where K had 7 O at 2.62 to 2.88 Å. At a charge of 0 the defect has the localised electron. 82% of its orbital is on one Ta. The Ta's 6 bonds to O, of 1.94 to 1.98 Å, lengthen by between 0.02 and 0.10 Å.", "At a charge of 0 the defect can capture a hole from the valence-band top, which frees 4.10 eV. The atoms then move, by 2.5 amu^½ Å in mass-weighted distance, and give 0.99 eV to phonons, so the emission peaks at 3.11 eV. Of that relaxation, 0.24 eV is the correction for the cell's size, mostly for the ions' polarisation beyond it. The motion and its forces are only those within the cell. By the forces that set off that motion, the phonons' mean energy is 110 meV, and so the Huang–Rhys factor is 9.0. That makes the band 0.78 eV wide at half its height in the cold, and 0.79 eV at 300 K. The two states' parabolas cross 2.4 eV up, which is the classical barrier to capture without light. Any error in HSE06's gap passes into these energies. Stiff modes rule the phonons' mean energy, and far softer ones the atoms' motion, so that Huang–Rhys factor can't be trusted. The hole is taken from its band's edge, though by this method it first traps itself in this crystal, by 1.39 eV, which would lower the zero-phonon line by as much. In our tests in GaN, this method's emission peaks were 0.15 to 0.9 eV too low.", "At a charge of −1 the extra electrons spread widely from each of the search's usual starting structures that settled in PBEsol, whose conduction band lies too low. A DX centre isn't ruled out.", "By this method an electron also traps itself in the perfect crystal, by 0.95 eV, so no more than the rest of its depth binds it to the defect.", "O₂ is taken as no richer than at 1000 K and 1 bar, and all else is at 0 K. With the Fermi level less than 4.07 eV above the valence-band top its energy is below zero, so it would form until it had pushed the Fermi level back.", "The remaining notes are on the crystal's structure and ground state.", "The ground state's band edges weren't searched for again with spin–orbit coupling, so its gap with that may be too wide."]}, "run_times": {"this_property": ["Our DFT code, HSE06 single point with band energies (76 atoms, 9 k-points, bands at 1 k-point): 7.1 min on 32 vCPUs (AMD EPYC).", "Our DFT code, r²SCAN single point with band energies (76 atoms, 16 k-points, bands at 4 k-points): 94 s on 16 vCPUs (Intel Xeon).", "Our DFT code, r²SCAN DFPT Γ-point phonons, permittivity and Born charges with their ground state (76 atoms, 8 k-points, further k-points of its own for the field's response): 23 min on 16 vCPUs (Intel Xeon).", "pydefect, finite-size charge corrections, 17 runs: 2 to 6 s each on 4 vCPUs (Intel Xeon), summing to 49 s.", "Our DFT code, r²SCAN single point, 3 runs (152 atoms, 1 k-point): from 63 s to 2.4 min (both of those: charged cell) on 4 vCPUs (Intel Xeon), summing to 4.9 min.", "Our DFT code, r²SCAN single point with band energies (76 atoms, 16 k-points, bands at 12 k-points): 4.2 min on 4 vCPUs (Intel Xeon).", "Its runs, timed or not, include those on the perfect crystal, and any on an element, but not those behind its hull of competing phases."]}}